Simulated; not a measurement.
{"formula": "TaNb2Ru3", "space_group": "Pmma", "property": "electric field gradients and quadrupole couplings", "method": {"name": "r²SCAN", "program": "dft", "known_error": "In our tests on 74 crystals, none a known magnet or with a U, 83 quadrupole couplings lay typically 10% from the measured ones, but small ones can be far off, and in four salts with nearly degenerate d orbitals Fe's Mössbauer splittings were mostly 1.6 to 3 times too large."}, "notes": ["The gradients are for atoms at rest. Vzz is the tensor's principal value of largest size. A coupling is the size of eQVzz/h, for the isotope's tabulated quadrupole moment Q (Stone, IAEA, INDC(NDS)-0833, 2021). A site's number counts its element's sites in the structure's order.", "Spin–orbit coupling is left out, which can move the gradients at and beside Ta. In our tests it moved some heavy elements' by next to nothing, and Bi's in Bi₂Se₃ by over half.", "The gradients are those of the magnetic state, whose order, uneven filling of the orbitals or slight distortion can give a site a gradient or an asymmetry that the structure's symmetry forbids. Where it makes a site's atoms differ, the largest is given. An NQR line leaves out the hyperfine field of that order, which would split it."], "caution": "Some of these results are doubtful; see the notes after them.", "structure": {"cell": {"a": 13.656, "b": 3.065, "c": 4.527}, "sites": [["Ta", "2e", 0.25, 0, 0.1813], ["Nb", "4i", 0.0754, 0, 0.6914], ["Ru", "2f", 0.25, 0.5, 0.6775], ["Ru", "4j", 0.0945, 0.5, 0.1824]], "relaxed_in": "r²SCAN", "starting_structure": "a calculated one from the Open Quantum Materials Database"}, "values": {"sites": {"Ta": {"Vzz_1e21_V_per_m2": 8.0, "asymmetry": 0.28, "isotope": "181Ta", "quadrupole_coupling_size_MHz": 613, "highest_NQR_line_MHz": 130}, "Nb": {"Vzz_1e21_V_per_m2": -1.75, "asymmetry": 0.06, "Vzz_axis": "along c", "isotope": "93Nb", "quadrupole_coupling_size_MHz": 13.5, "highest_NQR_line_MHz": 2.25}, "Ru1": {"Vzz_1e21_V_per_m2": 2.67, "asymmetry": 0.19, "isotope": "101Ru", "quadrupole_coupling_size_MHz": 29.7, "highest_NQR_line_MHz": 8.85}, "Ru2": {"Vzz_1e21_V_per_m2": -4.16, "asymmetry": 0.48, "isotope": "101Ru", "quadrupole_coupling_size_MHz": 46.3, "highest_NQR_line_MHz": 13.3}}}, "ground_state": {"method": "r²SCAN", "program": "dft", "energy_above_hull_meV_per_atom": 5, "magnetic_order": "antiferromagnetic"}, "notes_on_the_results": {"notes": ["At Nb, a coarser mesh of k-points changes the gradient by 5%.", "Among the atoms of Nb, Vzz lies along 2 different directions.", "By Löwdin's projections, Nb's d orbitals hold 4.18 electrons, and dxy + dx²−y² − (dxz + dyz)/2 − dz² is −0.04, with z along the axis of Vzz. These counts move charge from anions to cations, so they compare only between sites with like neighbours, and to about 0.03 electron. A positive imbalance makes Vzz more positive, but uneven p orbitals, which aren't counted, often outweigh it.", "At Ta, Ru1 and Ru2, a coarser mesh of k-points may change the gradient by up to a quarter, or by 0.04 × 10²¹ V/m² where it is small.", "The remaining notes are on the crystal's structure and ground state.", "DFT often gives a metal weak moments that the real one lacks, so this one's may not be real."]}, "run_times": {"this_property": ["r²SCAN single point with electric field gradients, 2 runs (24 atoms, spin-polarised): 53 s (234 k-points) and 2.1 min (528 k-points) on 16 vCPUs (AMD EPYC).", "r²SCAN single point (24 atoms, 234 k-points, spin-polarised): 61 s on 16 vCPUs (AMD EPYC).", "Together these used 65 vCPU-minutes."]}}